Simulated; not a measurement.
{"formula": "Pt2AgAu", "space_group": "R3m", "property": "band gap", "method": {"name": "HSE06, without phonons or spin–orbit coupling", "program": "dft", "known_error": "In our tests HSE06 closed several narrow gaps, of up to 0.3 eV, and an optical one of 0.75 eV. A zero can also be false where the real crystal has a lower symmetry."}, "caution": "The crystal's structure or ground state is in some doubt; see the notes after the results.", "values": {"band_gap_eV": 0.0, "band_gap_with_spin_orbit_eV": null}, "structure": {"cell": {"a": 2.807, "c": 28.432}, "sites": [["Pt", "3a", 0, 0, 0], ["Pt", "3a", 0, 0, 0.2517], ["Ag", "3a", 0, 0, 0.5025], ["Au", "3a", 0, 0, 0.7507]], "relaxed_in": "r²SCAN", "starting_structure": "a calculated one from the Alexandria database"}, "ground_state": {"method": "r²SCAN", "program": "dft", "energy_above_hull_meV_per_atom": 37, "band_gap_eV": 0.0, "band_gap_with_spin_orbit_eV": 0.0, "magnetic_order": "none"}, "notes_on_the_results": {"notes": ["HSE06 with spin–orbit coupling wasn't run, since so plain a metal would have no gap with it either.", "The remaining notes are on the crystal's structure and ground state.", "Another structure of this formula, one from our own calculations in space group P2/m, lies 37 meV per atom below the crystal."]}, "run_times": {"this_property": ["HSE06 single point with band energies (4 atoms, 256 k-points, bands at 7 k-points): 28 s on 16 vCPUs (Intel Xeon)."]}}